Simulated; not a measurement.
{"property": "XPS core-level shifts at a defect", "host": "wurtzite AlN", "formula": "AlN", "space_group": "P6_3mc", "defect": "B on a site of Al next to Sc on a site of Al", "symbol": "B_Al–Sc_Al(0)", "charge": 0, "series": ["Core-level shifts of B in wurtzite AlN", "Core-level shifts of Sc in wurtzite AlN", "Core-level shifts of the host's atoms around a guest on a site of Al next to Sc on a site of Al in wurtzite AlN"], "method": "Every value is calculated by DFT, and not measured, in the plane-wave PAW program VASP 6.6.1. The cell has 160 sites, on a lattice from r²SCAN in our DFT code, with one mean-value k-point, a cutoff of 410 eV and the PAW files Al_GW, B_GW, N and Sc_sv. The start is the lowest state of this charge in an earlier search of many sites, shapes and spins, in r²SCAN and HSE06. Its relaxation is in the meta-GGA r²SCAN, as a closed shell. That state's bonds, charges and core levels are used to choose at most three atoms, within 5.5 Å of the defect. On that structure, r²SCAN, the screened hybrid HSE06 and the GGA PBEsol give each one's binding energy as the difference of two total energies (ΔSCF), without and with a whole core hole. Its electron leaves the cell, the valence electrons relax, and the atoms and the other core electrons are held. The hole has no spin, and there is no spin–orbit coupling. Such an energy holds a constant of the PAW file, so only its shift is given, from a reference in the same supercell. Our own code aligns each cell with the perfect one by its far atoms' core levels, and takes out the potential of a charged defect's images, as Kumagai and Oba's point charges (Phys. Rev. B 89, 195205) in the crystal's calculated static permittivity. Bader charges are from critic2, with the smooth valence density summed in the whole density's basins, so they can differ from all-electron ones. The warm-ups start from neutral atoms' density, which in a charged cell draws a harmless warning from VASP's mixer (BRMIX).", "definitions": "A positive shift is to a higher binding energy. It's that between two peaks of one sample, with one Fermi level, in the limit of few defects. A defect that moves the Fermi level also moves all the peaks together, which isn't counted. A charged defect's own potential is counted, with no screening by free carriers or by a nearby defect of the other sign. The initial-state part is from the Kohn–Sham core level in the ground state, and the screening part is the rest, which is negative where the electrons screen the hole better than at the reference. The final state is the one that an SCF with a closed shell reached, and there are no satellites, widths or intensities. Few atoms lie beside a dilute defect, so a shift doesn't show that its peak could be seen. A small v is a vacancy.", "lab_check": "This method missed its lab check, whose mark was a mean miss of 25%. On 36 shifts of a host's atom with one or two known bonds changed, r²SCAN's mean miss was 0.63 eV, or 56% of the measured shifts' mean size (59% in HSE06 and 52% in PBEsol). Of the 34 that were measured at 0.3 eV or more, it gave 33 the right sign and 1 almost no shift, but it gave the smaller shift of Si–H in silicon the wrong sign. All are lines of O, C, Si, Ge or As, so no metal's line was checked, and none was measured at a lone defect in a bulk crystal. They are of the same bond at a surface, at an interface or in a film, where its strain, screening and charge differ. Our shift was too large in 13 of the 14 where our defect was charged (mostly O–H), and too small in 15 of the 22 where it was neutral. On 6 shifts between two forms of a guest, mostly in heavily doped or implanted samples, r²SCAN's mean miss was 2.55 eV (89%), with every sign right. Most of that miss is from two shifts in SiO₂ between forms of opposite charge, which it made about 2.5 times too large.", "known_error": "In our tests in r²SCAN, a cell about twice as large moved 35 shifts at 16 charged defects by a mean 0.02 eV (1.5% of their mean size) and at most 0.08, and 12 shifts at 6 neutral ones by a mean 0.04 eV (6%) and at most 0.15, at a deep defect in silicon. A cutoff of 600 eV with harder PAW files for the light elements moved 20 shifts by a mean 0.01 eV (0.7%). Like atoms' core levels in the perfect cells differ by up to 0.04 eV, and mostly by under 0.01, so a shift of under 0.1 eV means little. Searching 61 defects again, with three times the random moves, found a lower state at 7 of their 183 stable charges (4%).", "notes": ["In our test on one pair of gas molecules, the frozen core of this PAW file for B made the B 1s shift 7% larger than all-electron ΔSCF's in PySCF."], "lines": [{"line": "B 1s", "atom": "B1", "which": "the defect's own B", "neighbours_in_r²SCAN": "4 N at 1.62 to 1.72 Å", "Bader_charge_in_r²SCAN_e": 2.14, "against": "the line of B_Al(0) in the same crystal", "shift_eV": {"r²SCAN": -0.08, "HSE06": -0.08, "PBEsol": -0.08}, "agreement_between_methods": "The three methods agree that it's within 0.1 eV of zero. They span 0.00 eV.", "parts_in_r²SCAN_eV": {"initial_state": -0.09, "screening": 0.01}, "alignment_and_images_included_in_r²SCAN_eV": 0.01, "reference_sites_in_r²SCAN": [{"neighbours": "4 N at 1.66 to 1.68 Å", "Bader_charge_e": 2.13}]}, {"line": "Sc 2p", "atom": "Sc2", "which": "the defect's own Sc", "neighbours_in_r²SCAN": "4 N at 2.03 to 2.08 Å", "Bader_charge_in_r²SCAN_e": 1.85, "against": "the line of Sc_Al(0) in the same crystal", "shift_eV": {"r²SCAN": 0.03, "HSE06": 0.04, "PBEsol": 0.03}, "agreement_between_methods": "The three methods agree that it's within 0.1 eV of zero. They span 0.01 eV.", "parts_in_r²SCAN_eV": {"initial_state": 0.09, "screening": -0.06}, "alignment_and_images_included_in_r²SCAN_eV": -0.06, "reference_sites_in_r²SCAN": [{"neighbours": "4 N at 2.04 to 2.08 Å", "Bader_charge_e": 1.85}]}, {"line": "N 1s", "atom": "N3", "which": "the N whose bonds the defect changes most, or one of several such, which is on or near a site of its own, 1.6 Å from the nearest part of the defect", "neighbours_in_r²SCAN": "1 B at 1.62 Å, 2 Al at 1.91 to 1.92 Å and 1 Sc at 2.08 Å", "Bader_charge_in_r²SCAN_e": -2.2, "against": "the line of N in the perfect crystal", "shift_eV": {"r²SCAN": -0.15, "HSE06": -0.12, "PBEsol": -0.1}, "agreement_between_methods": "The three methods don't settle the sign, as at least one is within 0.1 eV of zero. They span 0.05 eV, or 41% of their mean size.", "parts_in_r²SCAN_eV": {"initial_state": 0.05, "screening": -0.2}, "alignment_and_images_included_in_r²SCAN_eV": -0.04, "reference_sites_in_r²SCAN": [{"neighbours": "4 Al at 1.89 to 1.90 Å", "Bader_charge_e": -2.4}]}], "structure_in_r²SCAN": {"shape": "One B lies on a 4-fold site of Al, with 4 N at 1.62 to 1.72 Å. One Sc lies on a 4-fold site of Al, with 4 N at 2.03 to 2.08 Å. Those two atoms are 3.09 Å apart.", "largest_force_eV_per_Å": 0.02, "triplet_above_the_closed_shell_at_this_structure_and_k_point_eV": 5.1, "nearest_and_most_shifted_atoms": {"columns": "atom, x, y and z (Å from the defect's middle), Bader charge (e), and initial-state shift (eV; Al 2p, B 1s, N 1s and Sc 2p) from its own site in the perfect crystal, or for one of the defect's own atoms from its reference", "rows": ["B1 -0.790 -1.329 0.048 +2.14 -0.09", "Sc2 0.790 1.329 -0.048 +1.85 +0.09", "N3 -0.877 0.179 -0.537 -2.20 +0.05", "N4 -2.136 -2.148 -0.483 -2.32 +0.30", "N5 -0.745 -1.313 1.727 -2.32 +0.29", "N6 0.646 -2.106 -0.495 -2.31 +0.38", "N7 2.514 0.411 -0.606 -2.25 -0.28", "N8 0.823 3.314 -0.604 -2.26 -0.27", "N9 0.823 1.378 2.025 -2.26 -0.13", "N10 0.802 1.365 -2.963 -2.40 +0.36", "Al11 -2.271 -2.201 2.461 +2.40 +0.03", "Al12 -2.252 -2.197 -2.416 +2.39 +0.04", "Al13 -3.796 -1.305 0.036 +2.40 +0.09", "Al14 -0.776 0.405 -2.444 +2.39 +0.04", "Al15 0.796 -2.194 2.455 +2.39 +0.06", "Al16 -0.744 0.453 2.488 +2.39 +0.04", "N17 -0.738 -1.334 -3.094 -2.39 -0.21", "Al18 0.813 1.374 -4.910 +2.40 +0.21"]}, "references": {"B_Al(0)": "One B lies on a 4-fold site of Al, with 4 N at 1.66 to 1.68 Å.", "Sc_Al(0)": "One Sc lies on a 4-fold site of Al, with 4 N at 2.04 to 2.08 Å."}, "primitive_cell_Å": ["3.1071 0.0000 0.0000", "-1.5536 2.6908 0.0000", "0.0000 0.0000 4.9789"], "supercell_matrix": [[-4, 0, 0], [1, -2, 2], [2, 5, 0]], "nearest_image_Å": 12.4}, "run_times": ["r²SCAN relaxation in VASP, with core levels and a triplet's single point, 3 runs (160 atoms): 415 to 764 s each on 16 vCPUs (AMD EPYC).", "r²SCAN relaxation of the perfect cell in VASP, with core levels (160 atoms): 205 s on 16 vCPUs (AMD EPYC).", "r²SCAN single point in VASP, and its Bader charges in critic2, 4 runs (160 atoms): 232 to 316 s each on 16 vCPUs (AMD EPYC, Intel Xeon).", "r²SCAN single points without a core hole and with each, in VASP, from a semilocal warm-up, 4 runs (160 atoms): 313 to 1,148 s each on 16 vCPUs (AMD EPYC, Intel Xeon).", "HSE06 single point without a core hole, in VASP, from a semilocal warm-up, 4 runs (160 atoms): 448 to 648 s each on 16 vCPUs (AMD EPYC, Intel Xeon).", "HSE06 single point with a core hole, in VASP, from a semilocal warm-up, 6 runs (160 atoms): 400 to 920 s each on 16 vCPUs (AMD EPYC, Intel Xeon).", "PBEsol single points without a core hole and with each, in VASP, from a semilocal warm-up, 4 runs (160 atoms): 100 to 503 s each on 16 vCPUs (AMD EPYC, Intel Xeon).", "PBEsol single point without a core hole, in VASP, from a semilocal warm-up (160 atoms): 59 s on 16 vCPUs (Intel Xeon)."]}